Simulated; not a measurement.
{"formula": "LiCl", "space_group": "Fm-3m", "property": "a first look at the mean thermal expansion and, from orthorhombic up, each axis's", "method": {"name": "quasi-harmonic phonons in a learned potential, starting from the crystal as relaxed in r²SCAN", "program": "the learned potential PET-MAD", "settings": {"potential": "PET-MAD"}, "run_in": "PET-MAD", "by_quantity": ["bulk modulus: PET-MAD, Reuss's bound at 300 K, on a structure that the potential relaxed and DFT didn't", "Grüneisen parameter, linear thermal expansion: PET-MAD, quasi-harmonic to first order, on a structure that the potential relaxed and DFT didn't, at 300 K", "heat capacity: PET-MAD, quasi-harmonic to first order, at constant pressure, on a structure that the potential relaxed and DFT didn't, at 300 K"], "in_general": "The potential, not DFT, relaxes the crystal, whose phonons are calculated with it pulled and pushed. Grüneisen's relation gives the expansion, at the volume of 0 K. A potential's phonons can change erratically with strain. Which axis expands most is often wrong. The potential gives the forces and stresses. Our own scripts relax the crystal and take its compliance and force constants by finite differences, phonopy interpolates those, and the scripts sum over the modes.", "caveats": ["This first-order formula was chosen here over the full quasi-harmonic one because it matched measured expansions better, and this crystal may have been among those compared."]}, "structure": {"cell": {"a": 5.113}, "sites": [["Li", "4a", 0, 0, 0], ["Cl", "4b", 0.5, 0.5, 0.5]], "relaxed_in": "r²SCAN", "starting_structure": "a measured one from the Crystallography Open Database"}, "values": {"mean_linear_thermal_expansion_at_300_K_by_a_learned_potential_in_10⁻⁶/K": 43.9, "mean_linear_thermal_expansion_from_300_to_1000_K_by_a_learned_potential_in_10⁻⁶/K": null, "mean_Grüneisen_parameter_at_300_K_by_a_learned_potential": 1.96, "thermal_pressure_coefficient_at_300_K_by_a_learned_potential_in_MPa/K": 4.4, "Reuss_bulk_modulus_at_300_K_by_a_learned_potential_in_GPa": "31.0 (and 35.1 at 0 K without vibrations)", "heat_capacity_at_constant_pressure_at_300_K_by_a_learned_potential_in_J/(K·mol_of_atoms)": 24.9, "thermal_expansion_along_a_at_300_K_by_a_learned_potential_in_10⁻⁶/K": 43.9, "thermal_expansion_along_b_at_300_K_by_a_learned_potential_in_10⁻⁶/K": 43.9, "thermal_expansion_along_c_at_300_K_by_a_learned_potential_in_10⁻⁶/K": 43.9}, "notes_on_the_results": {"notes": ["Thermal expansion, quasi-harmonic to first order, in the learned potential PET-MAD, which learned r²SCAN. The potential itself relaxed the crystal, to 16.73 Å³ per atom, and every value here is for that structure, which DFT didn't relax. The phonons are on a dense mesh, with the crystal pulled and pushed a little. It leaves out electrons, spins, defects, melting and other changes of phase, and any anharmonicity beyond the modes' shift with strain.", "At 300 K the mean linear coefficient is 43.9 × 10⁻⁶/K. The mean coefficient is 27.5 at 100 K, 40.4 at 200 K and 45.2 at 400 K. By 500 K its mean length has changed by over 1.7%, beyond which this first-order theory isn't trusted. At face value, and if the crystal stays solid, it gives an average of 46.0 from 300 to 1000 K, which isn't counted as a result. The modes and the stiffness are kept as at 0 K, so a real crystal's coefficient usually rises further when hot.", "At 300 K the coefficient is the mean Grüneisen parameter, 1.96, times the heat capacity, 2.25 J/(K cm³), over three times the bulk modulus, 33.5 GPa by Reuss's bound, all at the volume that zero-point motion gives at 0 K. The first two multiply to the thermal pressure coefficient, by which the pressure rises at fixed volume: 4.40 MPa/K.", "The lower half of the modes, at 137 cm⁻¹ on average and with 87% of their kinetic energy on Cl, have a Grüneisen parameter of 1.57, and add 18.2 × 10⁻⁶/K to the mean coefficient. For the upper half (238 cm⁻¹, 87% on Li) those are 2.38 and 25.6.", "Zero-point motion changes the static crystal's volume by +1.84%, and warming to 300 K by a further +2.70%. That takes the bulk modulus from the static crystal's 35.1 GPa to 31.0. The heat capacity at 300 K is 23.1 J/(K·mol of atoms) at constant volume, and 24.9 at constant pressure."]}, "run_times": {"this_calculation": ["The learned potential PET-MAD, relaxation (2 atoms): 9 s on 4 vCPUs (AMD EPYC).", "The learned potential PET-MAD, relaxation, and quasi-harmonic phonons in supercells (2-atom unit cell): 26 s on 4 vCPUs (AMD EPYC).", "Together these used 2.3 vCPU-minutes."]}}